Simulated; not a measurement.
{"material": "amorphous ZrO₂ on monolayer WS₂", "family": "amorphous insulators on monolayer channels", "design": {"channel": "WS2", "host": "Zr", "guest": null, "share": 0.2, "nitrogen": 0}, "what": "band alignment of amorphous ZrO₂ and monolayer WS₂, as the mean of 16 stacks", "method": "A stack is periodic, with one perfect trigonal prismatic sheet of 12 formula units between the two faces of a film of the insulator. The film was melted and quenched alone by the learned potential PET-MAD, with every mass set to 25 u, and four hydrogens on each face, which extra anions balance (two H₂O in an oxide). Restraints kept it within 21 Å, the anions apart, and each hydrogen on an anion near its face. That potential, with D3's dispersion, laid the sheet on the film and set the stack's height. Then r²SCAN+rVV10 relaxed its atoms for up to about eight steps at Γ, and r²SCAN at one other k-point lined up the sheet and the film's middle by the potentials at their atoms. The insulator's edges are medians over 6 cells of the glass alone, which PET-MAD quenched and r²SCAN relaxed. They are from PBE0 with 1/ε∞ of exact exchange, in one snapshot of PET-MAD's zero-point and 300 K vibrations. The sheet is cut from the 2H crystal, as r²SCAN+rVV10 relaxes that. Its edges are the free sheet's in HSE06, each moved as spin–orbit coupling moves r²SCAN's. The code is our DFT code, but for the crystal, the spin–orbit shifts and the glass's ε∞, which are VASP's. The optical permittivity is from r²SCAN in VASP.", "check_against_measurements": {"summary": "This method failed its check, against 20 barriers for holes by photoemission on MoS₂ and WS₂ of one or more layers. A change of insulator was 1.31 eV off (root mean square), where 0.5 was allowed and predicting no change gives 1.28. The values were 1.0 eV off, and the worst, one each of TiO₂ and ZnO, 2.5 eV. Three changes of channel on silica were 0.95 eV off, against 0.57. Six conduction edges by internal photoemission were from 0.4 eV too low to 1.4 eV too high. These figures are from before hydrogen was tethered to the anions in the melt. The channel's gap, which the barrier for electrons subtracts, is unchecked, as are the density, the permittivity and the bonds.", "properties": {}}, "caveats": ["The barriers rest on the dipoles of the film's faces, which the potential and the assumed amount of hydrogen set, and the standard errors leave that out. The potential feels no long-range field, and nothing keeps a film unpolarised. So a stack's barriers are for the film's middle, between faces whose own can differ by 2 eV. An insulator that is grown on a sheet may meet it quite differently, and its screening of the sheet's gap isn't included.", "A stack has a gap if r²SCAN gives it over 0.3 eV at its one k-point. The others are averaged in, and the mean is unsound if they are the majority.", "By our own rule, a cell is partly crystallised if its cations' strongest Bragg peak is over half a perfect crystal's. Glassy ones have 0.15 to 0.4 of it, and some lie between.", "The hybrid's gaps of these glasses can miss those of real films by about 2 eV either way. Silica's is 9.9 eV against a measured 8.9 (Afanas'ev and Stesmans, 2000).", "The quick quench leaves defects in some films, such as molecules of water, or silicon with under four anions."], "against_photoemission": "In this design's mean, the barrier for holes is 0.22 eV below one group's measured value.", "percent_of_stacks_with_a_gap": 100.0, "channel_gap_ev": 2.09, "values": {"electron_barrier_ev": 1.363, "hole_barrier_ev": 1.994, "insulator_gap_ev": 5.448, "density_g_cm3": 5.262, "optical_permittivity": 4.525}, "standard_errors_of_sampling": {"electron_barrier_ev": 0.07, "hole_barrier_ev": 0.067, "insulator_gap_ev": 0.046, "density_g_cm3": 0.034, "optical_permittivity": 0.04}, "standard_deviation_between_stacks_ev": 0.245, "with_the_glass_edges_from": {"r2scan": {"electron_barrier_ev": 0.937, "hole_barrier_ev": 1.233}, "hse06": {"electron_barrier_ev": 1.298, "hole_barrier_ev": 1.945}, "dielectric_dependent_pbe0_at_rest": {"electron_barrier_ev": 1.576, "hole_barrier_ev": 2.174}}, "partly_crystallised_but_counted_with_the_rest": {"stacks": "1 of 16", "cells_of_the_glass": "0 of 6"}, "estimate_for_four_sheets": {"how": "No such stack was calculated. Four free sheets' edges are placed by the potentials at their outermost sheet's atoms, in the monolayer's line-up. They are from a 6×6 k-mesh, which can widen the gap by about 0.1 eV.", "electron_barrier_ev": 1.398, "hole_barrier_ev": 2.375, "channel_gap_ev": 1.674}, "definitions": "The barrier for holes is the channel's valence edge less the insulator's, and that for electrons is the insulator's conduction edge less the channel's. By our own rule, the glass's valence edge passes over one filled level for every 20 anions, which in oxides usually puts it 0.2 to 0.7 eV under the highest, and with nitrogen can put it further. Its conduction edge passes over up to as many empty levels that are spread over fewer than ten atoms.", "run_times": ["r²SCAN and HSE06 on the channel in our DFT code, 2 runs (3 to 12 atoms): 22 to 28 s each on 16 vCPUs (AMD EPYC, Intel Xeon).", "melt, quench and vibrations of the glass with PET-MAD, 6 runs (99 atoms): 888 to 1,535 s each on 4 vCPUs (AMD EPYC, Intel Xeon).", "r²SCAN relaxation of the glass in our DFT code, 6 runs (99 atoms): 70 to 394 s each on 16 vCPUs (AMD EPYC, Intel Xeon).", "levels of the glass in our DFT code, once with HSE06 and twice with dielectric-dependent PBE0, 6 runs (99 atoms): 195 to 486 s each on 16 vCPUs (AMD EPYC, Intel Xeon).", "melt and quench of the film with PET-MAD, 16 runs (123 atoms): 1,994 to 2,267 s each on 4 vCPUs (AMD EPYC).", "relaxation of the sheet on the film with PET-MAD and D3, 16 runs (159 atoms): 308 to 803 s each on 4 vCPUs (AMD EPYC, Intel Xeon).", "r²SCAN+rVV10 relaxation of the stack in our DFT code, 16 runs (159 atoms): 62 to 184 s each on 16 vCPUs (AMD EPYC, Intel Xeon)."]}